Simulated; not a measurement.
{"property": "capture of carriers at a defect's level", "host": "monoclinic HfO₂", "formula": "HfO2", "space_group": "P2_1/c", "defect": "a vacancy of O next to an interstitial H", "symbol": "v_O–H_i", "level": "(-1/-2)", "lies_on": "site 1 of O's 2 kinds (4 Hf at a mean 2.20 Å in the crystal)", "series": ["Capture at the levels of v_O–H_i in monoclinic HfO₂", "Capture at the (-1/-2) level of v_O in monoclinic HfO₂, alone and with a neighbouring defect", "Capture at the (-1/-2) level of H_i in monoclinic HfO₂, alone and with a neighbouring defect"], "method": "Every value is calculated by DFT, and not measured, in our plane-wave PAW DFT code. Each is under its method's name: the screened hybrid HSE06; DD-r²SCAN, which is r²SCAN with a share of 1/ε∞ = 0.22 of unscreened exact exchange; the middle-range hybrid HISS; or plain r²SCAN, whose gap is too narrow. The cell has 144 sites, on r²SCAN's lattice, with one mean-value k-point and smooth cutoffs centred on 510 eV (HSE06 and HISS) and 540 eV (DD-r²SCAN and r²SCAN). Each charge's start came from a search of many sites, shapes and spins in r²SCAN and HSE06, on an earlier build. HSE06 relaxed those starts. To find two states that a downhill path joins, one charge's structure is then given the other charge and relaxed. Each method relaxed both states at those spins, and followed each along the line through the minima, with closed shells kept unpolarised. Lower electronic states were searched for at both minima's structures, and not at the other points. The points take a looser SCF tolerance than the default, which moved a test's energy by under 0.2 meV. Where the carrier leaves its orbital on the defect, the difference of the two curves is extended as a straight line. Levels have Kumagai and Oba's correction (Phys. Rev. B 89, 195205), and count from that method's own band edges. The ions beyond the cell are added, as a second vibration that a point charge displaces, to the relaxation energies, Huang–Rhys factors, light, barriers and cross-sections. Cross-sections follow Alkauskas, Yan and Van de Walle (Phys. Rev. B 90, 075202), on each method's anharmonic curves. All take HSE06's electron–phonon coupling with the bands within 26 meV of the edge, uncorrected for the cell's charge, and a point charge's Sommerfeld factor at HSE06's harmonic mean mass. That analysis is by our own code. There is no spin–orbit coupling, dispersion term, vibrational entropy or narrowing of the gap by vibrations.", "lab_check": {"result": "This kind missed most of the marks that were set before it was compared with measurements. Only its levels passed. The figures are HSE06's, mostly for Si, Ge and GaN, and no gate oxide or silicon nitride was checked.", "levels": "Passed in HSE06 and DD-r²SCAN, and missed in the other two. 55 of 57 were found, and missed by 0.13 eV on average (10% of the gap), and by up to 0.67. DD-r²SCAN's missed by 0.13, HISS's by 0.18 and r²SCAN's by 0.28. Differences within a host missed by 0.14 eV, which is 90% of their mean size, though those over 0.2 eV had the right sign in 93% of pairs. The only three in oxides (Ga₂O₃ and ZnO) were all about 0.4 eV too shallow (34 to 71% of their depth). HSE06's gaps of GaN and AlN are 8% too narrow, and the other hybrids' 5 to 16% too wide. Oxides' gaps may be further off.", "relaxation_energies": "Missed. 20 were too large by 0.17 eV on average (53% of the measured mean), as an offset and not a factor, and the other hybrids' were larger still. In GaN about 0.07 eV of that comes from how the measured ones are defined. Changes within a host were good to 28%, and those over 0.1 eV had the right sign in 96% of pairs. Ten phonon energies were 37% too low, largely as they leave out the ions beyond the cell.", "light": "Missed. All 16 energies were too low, by 0.45 eV on average (17%; DD-r²SCAN's missed by 12% and HISS's by 11%) and by up to 1.3 in ZnO, though changes over 0.2 eV within a host all had the right sign. Ten widths in GaN were within 11% on average, but their order was unreliable.", "cross_sections": "Missed badly. 30 of 44 got a value. The 16 that release under three times their relaxation energy were off by a median factor of 10, and by up to 10⁵. The other 14 were off by a median factor of about 6,000, and by up to 10¹⁰ or more, nearly all too low, as were all 7 at attractive centres.", "barriers": "Missed. The cross-sections' own had a value for only 11, which missed by 0.02 eV on average, or as much as their size. Of the 16 classical barriers on the curves, 8 were under 0.1 eV, and the rest were 0.12 to 2.3 eV. So a high barrier or a small cross-section here doesn't show that the real capture is slow."}, "known_error": "A random sample, of 69 levels of 25 defects, was repeated in HSE06 in a cell about twice as large, at one k-point. In gaps over 2 eV the levels moved by 0.3% of the gap on average, the relaxation energies by 1.5% of their mean and the barriers by 5% of theirs. In narrower gaps those were 1.3%, 7% and 27%, the last mostly in a few cases. Cross-sections typically moved under twofold, but at worst by over 10⁵ (in Ge). By the later, fuller set of those repeats, about one in nine distances between the minima, and one in seven Huang–Rhys factors, moved by 10% or more. Searching 26 crossings in all coordinates changed their barriers by about 20% of their mean, and lowered 5 by over 0.1 eV. In a small cell, VASP's HSE06 repeated 172 sums of the two relaxation energies to 0.3% of their mean in the wider gaps, and to 0.5% in the narrower. In one more it ended in another electronic state, and was 55% higher. A barrier that rests on an extended curve is rough. Searching 61 defects again, with three times the random moves, found a lower state at 7 of their 183 stable charges (4%).", "definitions": "Q is the mass-weighted distance along the straight line from the higher charge's minimum (x = 0) to the lower's (x = 1). A charge's relaxation energy is its energy at the other's structure above its own minimum. Its phonon energy is from the cell's curvature along Q about that minimum, and its Huang–Rhys factor counts the phonons in its relaxation. A barrier on the curves is the least classical energy at which the two states meet, with the carrier at its band's edge. Tunnelling or a crossing off the line can make a real activation energy far lower, and a repulsive centre's field adds to it. Marcus's is (released − λ)²/4λ, for the mean relaxation energy λ, where the two are within twofold. A capture is inverted if it releases more than the final charge's relaxation energy. Light's energies are vertical ones, between the level and that band's edge. They're given where they lie in the gap and both charges keep the carrier on the defect, and don't show that it glows. A width is at half height, for a Gaussian. It takes one vibration along the line for all those in the cell, and so is narrower than they would give wherever soft and stiff ones both take part. A cross-section is for direct capture by many phonons alone, into one final structure, and is the coefficient over √(3kT/m), with the density-of-states mass. It leaves out capture through excited or hydrogen-like states, other vibrations, Auger capture and light, so a real one can be far larger. The carrier is taken to be in its band, though many oxides trap holes by themselves. A host's atom between the sites, with an empty site beside it, has sometimes just swung aside by about 1 Å, with its bonds whole. A small v is a vacancy.", "notes_with_values_in_HSE06_unless_they_name_another_method": ["In this host HSE06 traps a hole with no defect, about 0.11 eV from its band's edge. So a defect binds one only by as much as its level is deeper than that."], "band_gap_eV": {"HSE06": 5.72, "DD-r²SCAN": 6.58, "HISS": 6.58, "r²SCAN": 4.59}, "level_above_valence_band_eV": {"HSE06": 5.45, "DD-r²SCAN": 5.93, "HISS": 6.18, "r²SCAN": 4.58}, "distance_between_the_minima_u½Å": {"HSE06": 2.19, "DD-r²SCAN": 2.27, "HISS": 2.27, "r²SCAN": 2.09}, "longest_move_of_an_atom_Å": {"HSE06": 0.1, "DD-r²SCAN": 0.11, "HISS": 0.11, "r²SCAN": 0.1}, "part_of_each_relaxation_energy_from_ions_beyond_the_cell_eV": 0.28, "states": [{"charge": -1, "net_spin_μB": 0, "structure_in_HSE06": "One H lies between the sites, with 2 Hf at 1.98 to 2.12 Å and 3 O at 2.20 to 2.36 Å. A 4-fold site of O is empty, 1.55 Å from the H.", "relaxation_energy_eV": {"HSE06": 0.78, "DD-r²SCAN": 0.82, "HISS": 0.85, "r²SCAN": 0.7}, "phonon_energy_meV": {"HSE06": 29, "DD-r²SCAN": 29, "HISS": 30, "r²SCAN": 28}, "Huang_Rhys_factor": {"HSE06": 20.0, "DD-r²SCAN": 22.0, "HISS": 22.0, "r²SCAN": 18.0}}, {"charge": -2, "net_spin_μB": 1, "structure_in_HSE06": "One H lies between the sites, with 2 Hf at 1.96 to 2.05 Å and 3 O at 2.21 to 2.35 Å. A 4-fold site of O is empty, 1.55 Å from the H.", "relaxation_is_a_rough_one_from_an_extended_curve_in": "HSE06 and r²SCAN", "relaxation_energy_eV": {"HSE06": 0.69, "DD-r²SCAN": 0.74, "HISS": 0.76, "r²SCAN": 0.62}, "phonon_energy_meV": {"HSE06": 28, "DD-r²SCAN": 29, "HISS": 29, "r²SCAN": 26}, "Huang_Rhys_factor": {"HSE06": 18.0, "DD-r²SCAN": 19.0, "HISS": 20.0, "r²SCAN": 16.0}}], "electron_capture": {"reaction": "v_O–H_i(-1) + e⁻ → v_O–H_i(-2)", "centre": "repulsive", "energy_released_eV": {"HSE06": 0.27, "DD-r²SCAN": 0.65, "HISS": 0.4, "r²SCAN": 0.01}, "barrier_rests_on_an_extended_curve_in": "r²SCAN", "barrier_on_the_curves_eV": {"HSE06": 0.07, "DD-r²SCAN": 0.0, "HISS": 0.05}, "Marcus's_barrier_eV": {"HSE06": 0.07, "DD-r²SCAN": 0.01, "HISS": 0.05, "r²SCAN": 0.16}, "absorbed_light_that_frees_the_carrier_eV": {"HSE06": 1.05, "DD-r²SCAN": 1.48, "HISS": 1.25, "r²SCAN": 0.71}, "direct_multiphonon_cross_section_at_300_K_cm²": {"HSE06": 4.3e-17, "DD-r²SCAN": 6.1e-16, "HISS": 1.1e-16, "r²SCAN": 9.2e-19}, "its_range_among_the_hybrids_in_decades": 1.2, "in_HSE06": {"coupling_eV_per_u½Å": 0.068, "coupling_taken_at": "v_O–H_i(-2)", "Sommerfeld_factor_at_300_K": 0.009, "coefficient_at_300_K_cm³_per_s": 4e-10, "cross_section_cm²": {"150 K": 5.9e-18, "450 K": 1.1e-16}, "its_activation_energy_near_300_K_eV": 0.07}}, "hole_capture": {"reaction": "v_O–H_i(-2) + h⁺ → v_O–H_i(-1)", "centre": "attractive", "energy_released_eV": {"HSE06": 5.45, "DD-r²SCAN": 5.93, "HISS": 6.18, "r²SCAN": 4.58}, "barrier_on_the_curves_eV": {"HSE06": "over 2.5", "DD-r²SCAN": "over 2.5", "HISS": "over 2.5", "r²SCAN": "over 2.5"}, "Marcus's_barrier_eV": {"HSE06": "over 2.5", "DD-r²SCAN": "over 2.5", "HISS": "over 2.5", "r²SCAN": "over 2.5"}, "emitted_light_eV": {"HSE06": 4.67, "DD-r²SCAN": 5.1, "HISS": 5.33, "r²SCAN": 3.87}, "its_width_at_0_K_eV": {"HSE06": 0.47, "DD-r²SCAN": 0.47, "HISS": 0.48, "r²SCAN": 0.45}, "doubts_on_the_cross_section": "In HSE06 the capture releases over three times its relaxation energy, where one vibration gives far too little, and other routes usually take over. An attractive centre often captures much faster through its hydrogen-like states.", "direct_multiphonon_cross_section_at_300_K_cm²": {"HSE06": "under 1e-24", "DD-r²SCAN": "under 1e-24", "HISS": "under 1e-24", "r²SCAN": "under 1e-24"}, "in_HSE06": {"coupling_eV_per_u½Å": 0.0096, "coupling_taken_at": "v_O–H_i(-2)", "Sommerfeld_factor_at_300_K": 30.0}}, "agreement_between_methods": {"the_level_lies": {"in the gap's upper half": "HSE06, DD-r²SCAN, HISS and r²SCAN"}, "the_lower_barrier_on_the_curves_is": {"the electron's": "HSE06, DD-r²SCAN, HISS and r²SCAN"}, "the_electron's_capture_is": {"not inverted": "HSE06, DD-r²SCAN, HISS and r²SCAN"}, "the_hole's_capture_is": {"inverted": "HSE06, DD-r²SCAN, HISS and r²SCAN"}, "range_of_λ_among_the_hybrids_as_percent_of_its_mean": 9}, "atoms_in_HSE06": {"orbital_that_takes_the_carrier": "By Löwdin's projections at x = 0.5 and one k-point, which can make like atoms differ, it has 27% on Hf3 (mostly d), 18% on Hf1 (mostly d), 13% on Hf2 (mostly d) and 12% on Hf4 (mostly d), and 6% on the half of the atoms that is furthest from the defect.", "bonds_and_near_distances_that_change_most_Å_from_-1_to_-2": ["Hf4–Hf3 3.501 → 3.374", "Hf1–Hf3 3.340 → 3.217", "Hf3–Hf2 3.339 → 3.222", "Hf3–O11 2.083 → 2.150", "Hf2–H1 2.117 → 2.050", "Hf3–O10 2.169 → 2.231", "Hf3–O9 2.036 → 2.090", "Hf5–O1 2.190 → 2.138", "Hf1–O12 2.239 → 2.292"], "shortest_distances_between_a_vacancy's_neighbours_Å": ["Hf–Hf 3.30 → 3.20 (3.56 in the perfect crystal)", "Hf–Hf 3.34 → 3.22 (3.44 in the perfect crystal)", "Hf–Hf 3.34 → 3.22 (3.41 in the perfect crystal)", "Hf–Hf 3.39 → 3.34 (3.44 in the perfect crystal)", "Hf–Hf 3.50 → 3.37 (3.46 in the perfect crystal)", "Hf–Hf 3.94 → 3.86 (4.02 in the perfect crystal)"], "columns": "atom | place at x = 0, in Å from the defect's middle | move to x = 1, in Å | moments at x = 0 and 1, in μB | Bader charges likewise", "nearest_atoms": ["H1 | 0.43 0.56 -0.32 | -0.02 0.01 -0.03 | 0.00 0.00 | -0.62 -0.61", "Hf1 | 0.16 0.87 1.62 | -0.04 -0.03 -0.04 | 0.00 0.18 | 2.45 2.32", "Hf2 | -1.48 0.48 -1.22 | 0.02 0.00 0.04 | 0.00 0.13 | 2.50 2.38", "Hf3 | -2.01 -1.65 1.30 | 0.07 0.05 -0.06 | 0.00 0.27 | 2.14 1.97", "O1 | -1.10 2.07 0.14 | 0.03 0.08 -0.04 | 0.00 0.02 | -1.41 -1.41", "Hf4 | 0.68 -2.12 -0.90 | -0.04 0.02 0.02 | 0.00 0.13 | 2.66 2.52", "O2 | 1.96 1.67 -1.72 | 0.00 0.00 0.00 | 0.00 0.00 | -1.35 -1.36", "O3 | 0.02 -0.67 -2.29 | 0.02 0.01 -0.01 | 0.00 0.00 | -1.42 -1.42", "Hf5 | 0.64 2.97 -0.84 | 0.01 0.01 -0.01 | 0.00 0.00 | 2.74 2.74", "O4 | 1.36 2.46 1.04 | 0.01 -0.02 -0.02 | 0.00 0.00 | -1.36 -1.36", "O5 | -2.73 -1.02 -0.59 | -0.01 -0.01 -0.02 | 0.00 0.02 | -1.38 -1.38", "O6 | 2.40 -1.03 -0.62 | -0.01 0.00 0.00 | 0.00 0.00 | -1.36 -1.37", "O7 | -0.87 -0.65 2.89 | 0.01 0.01 0.01 | 0.00 0.02 | -1.42 -1.42", "O8 | -0.91 -3.20 0.09 | -0.01 -0.07 0.00 | 0.00 0.03 | -1.43 -1.43", "O9 | -3.21 -0.18 2.03 | -0.04 -0.02 0.03 | 0.00 0.03 | -1.36 -1.37", "O10 | -1.34 -3.16 2.71 | 0.01 0.00 0.01 | 0.00 0.00 | -1.41 -1.41", "O11 | -3.73 -2.78 0.99 | 0.01 0.00 -0.01 | 0.00 0.01 | -1.36 -1.36", "O12 | 0.95 1.56 3.60 | -0.01 0.00 0.00 | 0.00 0.00 | -1.36 -1.36"]}, "curves_in_HSE06": {"columns": "x | Q in u½Å | the cell's energy in eV above its own minimum, of v_O–H_i(-1) | of v_O–H_i(-2). Brackets mark a point that the curve leaves out, as one charge's electrons are changing their state there or before it, and a dash one that wasn't obtained.", "points": ["-2.43 | -5.32 | 2.579 | –", "-1.76 | -3.84 | 1.388 | –", "-1.13 | -2.48 | 0.592 | –", "-0.54 | -1.18 | 0.136 | (0.697)", "0.00 | 0.00 | 0.000 | (0.393)", "0.25 | 0.55 | 0.030 | 0.234", "0.50 | 1.09 | 0.122 | 0.108", "0.75 | 1.64 | 0.275 | 0.028", "1.00 | 2.19 | 0.493 | 0.000", "1.56 | 3.42 | 1.221 | 0.151", "2.12 | 4.63 | 2.269 | 0.611", "2.67 | 5.85 | 3.664 | 1.408", "3.25 | 7.11 | 5.479 | 2.607"]}, "host_crystal": {"primitive_cell_Å": ["5.1136 0.0000 -0.0068", "0.0000 5.1816 0.0000", "-0.8647 0.0000 5.2237"], "supercell_matrix": [[-1, 2, -1], [1, 2, 1], [2, -1, -1]], "nearest_image_Å": 12.4, "means_over_directions_in_r²SCAN": {"optical_permittivity": 4.55, "static_permittivity": 17.6, "mean_longitudinal_optical_phonon_meV": 83}, "masses_of_one_band_and_valley_in_HSE06": {"electron": {"density_of_states": 1.6, "harmonic_mean": 1.3}, "hole": {"density_of_states": 3.1, "harmonic_mean": 2.7}}}, "run_times": ["HSE06 relaxation and search for lower electronic states in our DFT code, 3 runs (144 atoms): 33 to 37 s each on one H100.", "HSE06 in our DFT code: both charges' relaxations, the points of both curves, and the searches for lower electronic states (144 atoms): 205 s on one H100.", "HSE06 relaxation of the perfect supercell, and band edges in the primitive cell, in our DFT code (144 atoms): 19 s on one H200.", "HSE06 electron–phonon couplings with the band edges in our DFT code (144 atoms): 177 s on one H100.", "DD-r²SCAN in our DFT code: both charges' relaxations, the points of both curves, and the searches for lower electronic states (144 atoms): 272 s on one H100.", "DD-r²SCAN relaxation of the perfect supercell, and band edges in the primitive cell, in our DFT code (144 atoms): 17 s on one H200.", "HISS in our DFT code: both charges' relaxations, the points of both curves, and the searches for lower electronic states (144 atoms): 297 s on one H100.", "HISS relaxation of the perfect supercell, and band edges in the primitive cell, in our DFT code (144 atoms): 49 s on one H200.", "r²SCAN in our DFT code: both charges' relaxations, the points of both curves, and the searches for lower electronic states (144 atoms): 1,644 s on 32 vCPUs (AMD EPYC 9755).", "r²SCAN relaxation of the perfect supercell, and band edges in the primitive cell, in our DFT code (144 atoms): 20 s on 32 vCPUs (AMD EPYC)."]}